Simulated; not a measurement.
{"formula": "HgIn2Te4", "space_group": "I-4", "property": "an insulator's quasiparticle gap, as photoemission measures it", "method": {"name": "G₀W₀, starting from the crystal as relaxed in r²SCAN+rVV10", "program": "dft", "settings": {"start": "PBE"}, "as_run": ["G₀W₀ from PBE, by the DFT code, on the structure that r²SCAN+rVV10 relaxed in the DFT code, with the screening's full dependence on frequency and without spin–orbit coupling or phonons."], "by_quantity": ["band gap, least direct gap: G₀W₀ from PBE"], "in_general": "One step of many-body perturbation theory corrects a starting functional's band edges for screened exchange and correlation. Excitons, phonons and spin–orbit coupling, which usually lower absorption edges, are left out. Started from r²SCAN it averaged 0.1 eV above 24 simple solids' measured gaps, and started from HSE06 0.3, scattering by 0.2. From r²SCAN, shallow filled d levels left gaps too narrow, by 1.4 eV in CuCl and 0.5 in ZnO, probably partly because our basis is incomplete. The DFT code calculates the quasiparticle levels. Our own scripts extrapolate them in plane waves and k-points, interpolate the corrections onto the crystal's denser bands, and for heavy atoms may estimate spin–orbit coupling from its effect in r²SCAN.", "caveats": ["One step of GW depends on its start. From PBE it usually leaves gaps too narrow, most with shallow filled d levels, or where it more than doubles PBE's gap.", "Two orderings of Hg and In have been reported. This is the one in I-4, and the one in I-42m is calculated apart."]}, "notes": ["G₀W₀ from PBE, by the DFT code, on the structure that r²SCAN+rVV10 relaxed in the DFT code, with the screening's full dependence on frequency and without spin–orbit coupling or phonons."], "values": {"band_gap_by_G₀W₀_from_PBE_in_eV": 1.23, "least_direct_gap_by_G₀W₀_from_PBE_in_eV": 1.23, "excess_of_the_least_direct_gap_over_the_band_gap_by_G₀W₀_from_PBE_in_eV": 0}, "structure": {"cell": {"a": 6.284, "c": 12.457}, "sites": [["Hg", "2a", 0, 0, 0], ["In", "2b", 0, 0, 0.5], ["In", "2c", 0, 0.5, 0.25], ["Te", "8g", 0.2221, 0.2732, 0.6383]], "relaxed_in": "r²SCAN+rVV10", "starting_structure": "a measured one from the Crystallography Open Database"}, "notes_on_the_results": {"notes": ["Band gap by G₀W₀: 1.23 eV, direct, at Γ.", "In PBE, G₀W₀'s two edge states lie 0.62 eV apart. With bare exact exchange in place of PBE's exchange and correlation they would lie 5.4 eV apart, so screening takes back 4.2 eV. The quasiparticles' weights Z are 0.73 at the top and 0.76 at the bottom.", "Convergence: 64 k-points, with the screening and the empty bands cut off at 100 eV, give an unconverged 1.16 eV. Extrapolating the mesh, from 32 and 64 points, changes that by +0.05 eV. Extrapolating the basis, by runs with harder PAW files and cutoffs of up to 260 eV on a coarser mesh, and by a remainder that is fitted to higher cutoffs in small cells, changes it by +0.02 eV. The numerical error is about ±0.07 eV, mostly from the basis.", "Spin–orbit coupling narrows r²SCAN's gap by 0.27 eV."], "on_the_method": {"caveats": ["The numerical error is about ±0.07 eV, mostly from the basis."], "uncertainty_of_the_calculation": {"band gap": "0.07 eV"}}}, "run_times": {"this_calculation": ["G₀W₀@PBE quasiparticle energies with their ground state, 3 runs (7 atoms): from 3.3 min (32 k-points, 614 bands, 100 eV screening cutoff) to 8.6 min (4×4×4 k-mesh, 614 bands, 100 eV screening cutoff) on 16 vCPUs (AMD EPYC), summing to 18 min.", "G₀W₀@PBE quasiparticle energies with their ground state, 3 runs (7 atoms, 4 k-points): from 74 s (614 bands, 100 eV screening cutoff) to 5.0 min (1,247 bands, 165 eV screening cutoff) on 4 vCPUs (AMD EPYC), summing to 8.1 min.", "r²SCAN+rVV10 single point with band energies (7 atoms, 5×5×5 k-mesh, bands at 9 k-points): 22 s on 4 vCPUs (AMD EPYC).", "r²SCAN single point, 2 runs (7 atoms): 13 s (36 k-points) and 23 s (144 k-points) on 4 vCPUs (AMD EPYC).", "r²SCAN single point with band energies, 2 runs (7 atoms, 5×5×5 k-mesh): 10 s (bands at 3 k-points) and 47 s (bands at 80 k-points) on 4 vCPUs (AMD EPYC).", "r²SCAN+SOC single point with band energies (7 atoms, 75 k-points, with a search for the band edges over many further k-points): 21 s on 16 vCPUs (AMD EPYC).", "Together these used 5.5 vCPU-hours."]}}